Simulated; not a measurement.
{"formula": "KRuBr6", "space_group": "F-43m", "property": "effective masses", "method": {"name": "r²SCAN+rVV10 without spin–orbit coupling or phonons, as the bare bands' conductivity masses, averaged over each edge's carriers at 300 K", "program": "The DFT code and BoltzTraP2 26.3.1", "known_error": "Our tests don't cover masses that fail their checks, or that are from a gap under 0.1 eV."}, "notes": ["Carrier masses, by BoltzTraP2 on the DFT code's bands in r²SCAN+rVV10 without spin–orbit coupling, whose gap is 0.05 eV. They are averaged over the carriers in all of a band edge's valleys at 300 K, with one relaxation time, and over magnetic domains. The figures in these notes are only a guide, and aren't given as values.", "The remaining notes are on the crystal's structure and ground state.", "Without a U, the gap in r²SCAN+rVV10 of a compound with moments on an open d shell can be several times too narrow.", "r²SCAN+rVV10 can choose the wrong magnetic order, or give one to a crystal that really has none."], "caution": "Some of these results are doubtful; see the notes after them.", "values": {"electron_mass_mₑ": null, "hole_mass_mₑ": null}, "structure": {"cell": {"a": 10.148}, "sites": [["K", "4a", 0, 0, 0], ["Ru", "4c", 0.25, 0.25, 0.25], ["Br", "24g", 0.007, 0.25, 0.25]], "relaxed_in": "r²SCAN+rVV10", "starting_structure": "a calculated one, made by putting other elements into a structure from the Materials Project or the Crystallography Open Database and relaxing it with the learned potential PET-OMat"}, "ground_state": {"method": "r²SCAN+rVV10", "program": "dft", "energy_above_hull_meV_per_atom": 49, "magnetic_order": "antiferromagnetic"}, "notes_on_the_results": {"notes": ["Electrons: 0.85 mₑ in all directions. Their density-of-states mass, with all bands and valleys, is 1.63 mₑ. At the edge's own wavevector, the next band of its spin lies 0.41 eV higher. Among the states within 0.1 eV of the edge, that vertical distance falls to about 0.28 eV.", "Holes: 1.23 mₑ in all directions. Their density-of-states mass, with all bands and valleys, is 2.33 mₑ. At the edge's own wavevector, the next band of its spin lies 0.10 eV lower. Among the states within 0.1 eV of the edge, that vertical distance falls to about 0.02 eV.", "The magnetic cell is twice as large as the crystal's primitive cell. That folds the bands, so the next band can be the same one, brought from another wavevector.", "With a gap under 0.1 eV the masses are unsure, since a slight error in the levels could close it, or change a light mass greatly.", "The remaining notes are on the crystal's structure and ground state.", "The ground state leaves out spin–orbit coupling, which is strong on Ru, and can change or remove the moments, and with them the order and any gap."]}, "run_times": {"this_property": ["r²SCAN+rVV10 single point with band energies, 7 runs (16 atoms, 245 k-points, spin-polarised): from 30 s (bands at 1 k-point) to 2.7 min (bands at 320 k-points) on 16 vCPUs (Intel Xeon), summing to 9.2 min.", "BoltzTraP2, band interpolation and Boltzmann transport (16 atoms, 14 bands, 368 irreducible k-points): 7 s on 4 vCPUs (AMD EPYC).", "Together these used 2.5 vCPU-hours."]}}